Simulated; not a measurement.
{"formula": "TiTaFe4", "space_group": "F-43m", "property": "magnetic ground state among collinear orders", "method": {"name": "r²SCAN", "program": "dft", "known_error": "On metals of V to Ni other than oxides and halides in our tests, it told rightly whether a magnet has a net moment or is an antiferromagnet in 82 of 96, made strong magnets' net moments 14% too large on average, and gave moments to 13 of 22 that have no magnetic order. Its competing phases and elements may have used any of our builds. Put on one zero, their energies agreed within 0.13 meV per atom in nine of ten, but about one magnetic run in fifty ended in another state."}, "notes": ["The moments are spins alone, and a site's is that within a sphere whose radius is about 0.4 of its atom's shortest bond.", "The values with spin–orbit coupling rest on a further run, with no atom moved and the spins started along c. All the others leave it out.", "Moments that are too large can reverse the polarisation's sign, as they do in iron.", "r²SCAN puts the magnetic metals Cr, Fe and Co too low in energy beside many of their compounds, so one that has been made can seem unstable, most of all where that element is among its competing phases.", "In our tests r²SCAN made most magnetic metals' net moments too large, a few by over half. A weak moment can be several times too large, and even a large one may not be real."], "caution": "Some of these results are doubtful; see the notes after them.", "structure": {"cell": {"a": 6.829}, "sites": [["Ti", "4a", 0, 0, 0], ["Ta", "4c", 0.25, 0.25, 0.25], ["Fe", "16e", 0.6251, 0.6251, 0.6251]], "relaxed_in": "r²SCAN", "starting_structure": "a calculated one from the Alexandria database"}, "values": {"magnetic_order": "ferrimagnetic", "kind_of_order_is_decided_in_this_method": true, "net_moment_μB_per_formula_unit": 7.21, "magnetisation_T": 1.06, "site_moments_μB": {"Ti": -0.85, "Ta": -0.59, "Fe": 2.39}, "spin_polarisation_at_fermi_level_percent": -11, "with_spin_orbit": {"sizes_of_spin_moments_μB": {"Ti": 0.84, "Ta": 0.58, "Fe": 2.38}, "net_spin_moment_μB_per_formula_unit": 7.22}, "without_it_on_the_same_k_points": {"sizes_of_spin_moments_μB": {"Ti": 0.84, "Ta": 0.59, "Fe": 2.38}, "net_spin_moment_μB_per_formula_unit": 7.22}, "list_of_orders": [{"order": "the ground state's order (spins opposed in none of the Fe–Fe pairs at 2.41 Å and all of the Fe–Ti pairs at 2.83 Å)", "energy_meV_per_magnetic_atom": 0}, {"order": "spins opposed in 1/4 of the Fe–Fe pairs at 2.41 Å and half of the Fe–Ti pairs at 2.83 Å (0.3 μB on Ti)", "energy_meV_per_magnetic_atom": 114}, {"order": "spins opposed in 1/4 of the Fe–Fe pairs at 2.41 Å and 3/4 of the Fe–Ti pairs at 2.83 Å (0.3 μB on Ti)", "energy_meV_per_magnetic_atom": 119}]}, "ground_state": {"method": "r²SCAN", "program": "dft", "energy_above_hull_meV_per_atom": 7}, "notes_on_the_results": {"notes": ["By their coarse meshes of k-points, the list's energies can be several meV off.", "The polarisation is averaged over about 0.1 eV, and is negative since it favours the minority spin.", "Learned potentials relaxed some other structures of this formula and put them higher, and DFT didn't calculate them, so one may still be lower.", "This is the lowest state found from 18 collinear starts. The list's distances and energies, per Fe, are from rougher runs with fewer k-points, on the structure relaxed from parallel spins. Some spins of a parallel start turned over by themselves, so there is no relaxed parallel state to compare with. The list leaves out further states, from +188 up."]}}